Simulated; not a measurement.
{"series": "Permittivity and gap: perovskite BaTiO₃ with 1 M for Ti and 2 Ta for Ti in 8 formula units, in the lowest arrangement found, stress-free", "what_changes": "M", "about": "These values are gathered from the members' own records, and the series may have further members that aren't given here. A pair of members is compared in the methods that have both. The methods disagree on it if two put it in opposite orders, each by more than any stated margin, and it's otherwise too close to tell if one is within that margin. Signs are counted likewise. A percentage is null where the mean size is within the margin. Agreement between methods doesn't show that they're right.", "quantities": [{"quantity": "1000 over the mean static permittivity", "methods_and_checks": ["DFT in VASP at 0 K, in small ordered cells, from structures that the learned potential PET-MAD proposed. Each functional has its own relaxations. A ferroelectric cell's permittivity is that of one frozen domain. So a dopant or strain that makes it more polar can lower it here, and yet raise it at room temperature, by bringing the Curie point nearer. No such permittivity has a check against measurements. Of the checks against measurements that bear on such cells, r²SCAN+rVV10 passed 2 and missed 3, as the members' records say. It missed the check of changes with doping and alloying. A doped cell is one arrangement in one shape of cell, either of which can decide the sign of a change."], "members": [{"member": "Mg", "note": "As the cell repeats, its added Mg and Ta atoms form endless sheets of sites under 4 Å apart. By formal charges, its ions' shifts give a polarisation in µC/cm² of 14.7 in r²SCAN+rVV10, 14.7 in PBEsol and 11.2 in the LDA. Its own record lists a doubt.", "r²SCAN+rVV10": 16.2, "PBEsol": 14.9, "LDA": 14.0}, {"member": "Zn", "note": "As the cell repeats, its added Zn and Ta atoms form endless sheets of sites under 4 Å apart. By formal charges, its ions' shifts give a polarisation in µC/cm² of 15.3 in r²SCAN+rVV10, 15.2 in PBEsol and 11.5 in the LDA. Its own record lists a doubt.", "r²SCAN+rVV10": 16.0, "PBEsol": 14.6, "LDA": 13.6}], "agreement": {"margin": 0.4, "all methods": {"on_each_member's_sign": {"agree": 2, "disagree": 0}, "on_each_pair's_order": {"agree": 0, "disagree": 0, "too_close_to_tell": 1}}, "PBEsol against r²SCAN+rVV10": {"on_each_member's_sign": {"agree": 2, "disagree": 0}, "on_each_pair's_order": {"agree": 0, "disagree": 0, "too_close_to_tell": 1}, "mean_difference": -1.35, "mean_absolute_difference_as_percent_of_the_mean_size": 8.4, "mean_absolute_difference_in_changes_between_members_as_percent_of_their_mean_size": null}, "LDA against r²SCAN+rVV10": {"on_each_member's_sign": {"agree": 2, "disagree": 0}, "on_each_pair's_order": {"agree": 0, "disagree": 0, "too_close_to_tell": 1}, "mean_difference": -2.3, "mean_absolute_difference_as_percent_of_the_mean_size": 14.3, "mean_absolute_difference_in_changes_between_members_as_percent_of_their_mean_size": null}}}, {"quantity": "the permittivity between fields of ±1 MV/cm along the most polarisable axis", "methods_and_checks": ["DFT in VASP at 0 K, in small ordered cells, from structures that the learned potential PET-MAD proposed. Each functional has its own relaxations. Of the checks against measurements that bear on such cells, r²SCAN+rVV10 passed none and missed 1, as the members' records say. A doped cell is one arrangement in one shape of cell, either of which can decide the sign of a change."], "members": [{"member": "Mg", "note": "As the cell repeats, its added Mg and Ta atoms form endless sheets of sites under 4 Å apart. Its own record lists a doubt.", "r²SCAN+rVV10": 64.4, "PBEsol": 68.0, "LDA": 59.8}, {"member": "Zn", "note": "As the cell repeats, its added Zn and Ta atoms form endless sheets of sites under 4 Å apart. Its own record lists a doubt.", "r²SCAN+rVV10": 67.9, "PBEsol": 72.2, "LDA": 63.9}], "agreement": {"margin": 1.9, "all methods": {"on_each_member's_sign": {"agree": 2, "disagree": 0}, "on_each_pair's_order": {"agree": 1, "disagree": 0}}, "PBEsol against r²SCAN+rVV10": {"on_each_member's_sign": {"agree": 2, "disagree": 0}, "on_each_pair's_order": {"agree": 1, "disagree": 0}, "mean_difference": 3.95, "mean_absolute_difference_as_percent_of_the_mean_size": 6.0, "mean_absolute_difference_in_changes_between_members_as_percent_of_their_mean_size": 20.0}, "LDA against r²SCAN+rVV10": {"on_each_member's_sign": {"agree": 2, "disagree": 0}, "on_each_pair's_order": {"agree": 1, "disagree": 0}, "mean_difference": -4.3, "mean_absolute_difference_as_percent_of_the_mean_size": 6.5, "mean_absolute_difference_in_changes_between_members_as_percent_of_their_mean_size": 17.1}}}, {"quantity": "the gap, in eV", "methods_and_checks": ["DFT in VASP at 0 K, in small ordered cells, from structures that the learned potential PET-MAD proposed. Each functional has its own relaxations, but for the hybrids and any G₀W₀, which are on the r²SCAN+rVV10 structures. Of the checks against measurements that bear on such cells, HSE06 passed 1 and missed none, as the members' records say. A doped cell is one arrangement in one shape of cell, either of which can decide the sign of a change."], "members": [{"member": "Mg", "note": "As the cell repeats, its added Mg and Ta atoms form endless sheets of sites under 4 Å apart. Its own record lists a doubt.", "r²SCAN+rVV10": 2.59, "PBEsol": 2.2, "LDA": 2.09, "HSE06": 3.69, "dielectric-dependent hybrid": 3.83}, {"member": "Zn", "note": "As the cell repeats, its added Zn and Ta atoms form endless sheets of sites under 4 Å apart. Its own record lists a doubt.", "r²SCAN+rVV10": 2.25, "PBEsol": 1.84, "LDA": 1.57, "HSE06": 3.48, "dielectric-dependent hybrid": 3.57}], "agreement": {"margin": 0.02, "all methods": {"on_each_member's_sign": {"agree": 2, "disagree": 0}, "on_each_pair's_order": {"agree": 1, "disagree": 0}}, "PBEsol against r²SCAN+rVV10": {"on_each_member's_sign": {"agree": 2, "disagree": 0}, "on_each_pair's_order": {"agree": 1, "disagree": 0}, "mean_difference": -0.4, "mean_absolute_difference_as_percent_of_the_mean_size": 16.5, "mean_absolute_difference_in_changes_between_members_as_percent_of_their_mean_size": 5.9}, "LDA against r²SCAN+rVV10": {"on_each_member's_sign": {"agree": 2, "disagree": 0}, "on_each_pair's_order": {"agree": 1, "disagree": 0}, "mean_difference": -0.59, "mean_absolute_difference_as_percent_of_the_mean_size": 24.4, "mean_absolute_difference_in_changes_between_members_as_percent_of_their_mean_size": 52.9}, "HSE06 against r²SCAN+rVV10": {"on_each_member's_sign": {"agree": 2, "disagree": 0}, "on_each_pair's_order": {"agree": 1, "disagree": 0}, "mean_difference": 1.17, "mean_absolute_difference_as_percent_of_the_mean_size": 48.1, "mean_absolute_difference_in_changes_between_members_as_percent_of_their_mean_size": 38.2}, "dielectric-dependent hybrid against r²SCAN+rVV10": {"on_each_member's_sign": {"agree": 2, "disagree": 0}, "on_each_pair's_order": {"agree": 1, "disagree": 0}, "mean_difference": 1.28, "mean_absolute_difference_as_percent_of_the_mean_size": 52.9, "mean_absolute_difference_in_changes_between_members_as_percent_of_their_mean_size": 23.5}}}]}